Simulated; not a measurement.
{"formula": "Li8TaNb7O24", "space_group": "R3", "property": "barrier to an ion's migration", "of": {"ion": "Li", "charge": 1, "mechanism": "vacancy", "path": "the easiest"}, "method": {"name": "HSE06 in a supercell, on paths from nudged elastic bands in the learned potential PET-MAD", "program": "The DFT code, with UPET 0.3.1 and ASE 3.30 for the paths", "known_error": "In our tests on 21 barriers of charged defects in insulators, nearly all of them vacancies, HSE06 missed the measured one by 0.16 eV on average and was too low in 17, where r²SCAN missed by 0.13 eV."}, "notes": ["The barrier is the least energy, above the lowest form of one isolated vacancy, at which the hops that were found join into an endless path. The energy to make the vacancy, its binding to other defects, and zero-point motion are left out.", "The supercell has 80 atoms and repeats every 10.3 Å, with the crystal's lattice held. The vacancy is made by removing Li⁺, against a uniform background charge, so no polaron goes with it. The lattice is r²SCAN's, and HSE06's own could give another barrier. The potential has no notion of charge, so its own energies may be those of another charge.", "The potential's own values and the size corrections come from structures that the learned potential PET-MAD relaxed and DFT didn't. The potential was trained on r²SCAN, and has no notion of charge.", "Each energy has its own size correction, for the strain between the defect and its periodic copies, which the potential finds in a cell of 320 atoms.", "HSE06 samples the supercell's whole zone with one special k-point.", "The limiting hop is that of DFT's path, and needn't be the one that sets the potential's own barrier.", "An element's sites are numbered in the order in which the structure lists them.", "Fixed settings of the search for hops, unless a run says otherwise: BFGS relaxes the defect's forms to 0.015 eV/Å or for 150 steps, whichever comes first. A band starts with 5 to 9 images between its ends, and has springs of 1 eV/Å² and the improved tangent. FIRE moves it to 0.3 eV/Å or for 25 steps, and then, with its top image climbing and looser limits for the others, to 0.04 eV/Å or for 80 steps. A band that passes a resting place is split there. A top image that hasn't settled is then moved on its own, by BFGS. A hop is given up if its ends relax to other places, if over 0.12 eV/Å is left on its top image, or if an atom jumps over 2.2 Å between images. In a larger cell BFGS relaxes each form and saddle to 0.01 eV/Å or for 110 steps, with a saddle kept from moving along its band. Any band still running 120 minutes into the search is stopped, and so is any relaxation at 180 minutes.", "Fixed settings of DFT's correction of a hop: it takes up to 10 quasi-Newton steps, which start from the potential's force constants and move no atom over 0.2 Å. They end once the next is predicted to change the energy by under 0.02 eV, or 0.06 after the last that is allowed, and that change is added. A saddle whose first forces reach 0.15 eV/Å (rms) is also tested by a step off it, if any step is left. HSE06 takes its own such steps after the semilocal functional's, from that one's geometry and force constants wherever it has settled the cell.", "The values leave out spin–orbit coupling.", "The remaining notes are on the crystal's structure and ground state.", "In a wide-gap oxide of Ti, V, Nb, Ta, Mo or W, the gap in r²SCAN is typically 0 to 15% below the measured edge of absorption, by our tests."], "structure": {"cell": {"a": 10.274, "c": 13.874}, "sites": [["Li", "3a", 0, 0, 0], ["Li", "3a", 0, 0, 0.4978], ["Li", "9b", 0.0001, 0.4999, 0.4984], ["Li", "9b", 0.1666, 0.8326, 0.3323], ["Ta", "3a", 0, 0, 0.7836], ["Nb", "3a", 0, 0, 0.2802], ["Nb", "9b", 0.0021, 0.5017, 0.281], ["Nb", "9b", 0.1666, 0.8334, 0.1135], ["O", "9b", 0.0222, 0.1717, 0.2171], ["O", "9b", 0.022, 0.3508, 0.7168], ["O", "9b", 0.0225, 0.6721, 0.2174], ["O", "9b", 0.0237, 0.8515, 0.7173], ["O", "9b", 0.1494, 0.4777, 0.217], ["O", "9b", 0.1497, 0.6719, 0.7173], ["O", "9b", 0.1616, 0.0185, 0.8834], ["O", "9b", 0.1615, 0.1445, 0.3839]], "relaxed_in": "r²SCAN", "starting_structure": "an ordered model of a disordered alloy, made by putting other elements into a structure from the Materials Project or the Crystallography Open Database and relaxing it with the learned potential PET-OMat"}, "values": {"barrier_eV": 1.19, "path_crosses_the_crystal": "in all three directions", "hops_calculated_in_DFT": [{"between": "Li3 and Li1", "length_Å": 3.77, "direction": "along ⟨−1 1 1⟩", "saddle_above_the_lowest_form_eV": 1.17}, {"between": "Li3 and Li4", "length_Å": 3.75, "direction": "along ⟨−1 1 1⟩", "saddle_above_the_lowest_form_eV": 1.18}, {"between": "Li3 and Li4", "length_Å": 3.76, "direction": "along ⟨−1 1 1⟩", "saddle_above_the_lowest_form_eV": 1.18}, {"between": "Li3 and Li4", "length_Å": 3.77, "direction": "along ⟨−1 1 1⟩", "saddle_above_the_lowest_form_eV": 1.19}, {"between": "Li2 and Li4", "length_Å": 3.77, "direction": "along ⟨−1 1 1⟩", "saddle_above_the_lowest_form_eV": 1.19}, {"between": "Li3 and Li1", "length_Å": 3.75, "direction": "along ⟨−1 1 1⟩", "saddle_above_the_lowest_form_eV": 1.21}, {"between": "Li3 and Li4", "length_Å": 3.77, "direction": "along ⟨−1 1 1⟩", "saddle_above_the_lowest_form_eV": 1.22}], "energy_above_the_lowest_form_eV": {"Li2": 0.0, "Li3": 0.0, "Li4": 0.01, "Li1": 0.02}, "neighbours_of_the_moving_ion": {"at_the_limiting_saddle": "2 O at 1.73 to 1.80 Å, 3 more O at 2.07 to 2.59 Å and 4 Nb at 2.60 to 2.89 Å", "nearest_other_atom_there": "O at 2.94 Å", "nearest_O_there_had_they_not_moved": "1.44 to 1.61 Å", "nearest_O_when_it_is_on_its_lattice_site": "6 at 2.05 to 2.25 Å"}, "size_correction_in_the_barrier_eV": -0.05, "by_the_learned_potential_alone": {"barrier_eV": 1.22, "energies_along_the_limiting_hop_without_size_correction_eV": [0.01, 0.22, 0.67, 1.08, 1.28, 0.93, 0.43, 0.18, 0.02], "limiting_hop_bows_by_Å": 0.7}}, "ground_state": {"method": "r²SCAN", "program": "dft", "energy_above_hull_meV_per_atom": 0, "magnetic_order": "none"}, "notes_on_the_results": {"notes": ["As the potential relaxes it, without DFT, the vacancy is lowest at Li1. It is as low at Li2, as low at Li3 and 0.01 eV higher at Li4.", "For comparison, r²SCAN by the DFT code puts the limiting saddle 1.29 eV above the same form of the vacancy, with the same correction for the cell's size, where HSE06 has 1.19. The semilocal functional's forces were already small for the vacancy and the saddle, which it left as the potential had relaxed them.", "On the vacancy as the potential had relaxed it, HSE06 found forces of 0.21 eV/Å (rms), and took 1 step, which moved atoms by up to 0.04 Å. On the saddle as the potential had relaxed it, HSE06 found forces of 0.20 eV/Å (rms), and took 1 step, which moved atoms by up to 0.04 Å.", "In the supercell the potential has 1.27 eV for the saddle that limits its own easiest path, and on the same structures, with no atom moved, a second potential, PET-OMat, has 1.37 eV.", "The search follows a limited number of forms and hops, and can miss a lower path. Of 16 candidate hops, all were followed to a saddle."]}, "run_times": {"this_property": ["HSE06 single point, 30 runs: from 19 s (40 atoms, 2×2×2 k-mesh) to 41 s (79 atoms, 1 k-point, charged cell) on 16 vCPUs (AMD EPYC), summing to 17 min.", "r²SCAN single point, 12 runs: from 12 s (40 atoms, 2×2×2 k-mesh) to 22 s (79 atoms, 1 k-point, charged cell) on 4 vCPUs, summing to 3.5 min.", "The learned potential PET-MAD, relaxations and nudged elastic bands for a vacancy's hops (79 atoms, at least 16 paths, minima and saddles relaxed again with 319 atoms): 27 min on 16 vCPUs (AMD EPYC).", "The learned potential PET-MAD, finite-difference Hessian to precondition DFT's steps, 11 runs (79 atoms): 72 s to 1.7 min each on 4 vCPUs (AMD EPYC), summing to 17 min.", "Together these used 13 vCPU-hours."]}}